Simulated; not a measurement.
{"property": "adsorption energy", "adsorbate": "RuCp2", "adsorbate_name": "bis(cyclopentadienyl)ruthenium", "adsorbate_formula": "C10H10Ru", "surface": "bare Rh(111)", "series": ["Adsorption of compounds of Ru on bare Rh(111), changing the ligands", "Adsorption of the compounds MCp2 on bare Rh(111), changing the central atom M", "Adsorption of RuCp2 on the close-packed faces of bare metals, changing the metal"], "definition": "The energy of the slab with one adsorbate, less those of the relaxed clean slab and the free adsorbate, so that a negative one means binding. It has no zero-point, thermal or spin–orbit term.", "method": "Plane-wave PAW DFT, with a dipole correction and Gaussian smearing of 0.2 eV, extrapolated to none. r²SCAN+rVV10 relaxed the slabs at a cutoff of 570 eV with a shifted 2×2 mesh, and their energies are single points with a Γ-centred 3×3 mesh. rev-vdW-DF2 and vdW-DF2 each relaxed the lowest structure and its references again, with no search of its own (so a looser form may be lower in it) and with the slab scaled to its own lattice, at 510 eV (570 for vdW-DF2). The free adsorbate is in a box, at Γ with 0.01 eV of smearing, relaxed from a conformer that the learned potential OrbMol chose. The DFT code's cutoffs are the middle of a smooth edge, and its single points have its search for lower electronic states. The slab's runs have no spin, though r²SCAN+rVV10 would lower the clean one's free energy at this smearing by 0.10 eV by making it magnetic, which is probably an artefact.", "slab": "The slab was cut from the bulk crystal, with 4 atomic layers. The lowest 2 are held at the bulk's places. Its cell has 64 Rh, and one adsorbate on one side, which is 1.01 per nm².", "search": "The learned potential PET-MAD with D3 and another learned potential proposed poses from 240 starts and 48 further moves. DFT took a few steps in 17 trials, and went on to relax 5. The search was for the whole molecule, and didn't look for its reactions, whose products may lie much lower. A further search with PET-MAD, from 80 more starts, let the molecule's ligands slip on its metal, and DFT's trials include its best whole poses. Starts were put in contact, so a barrier may lie between the gas and a structure here.", "known_errors": "Against 16 measured energies of NH₃ and small organic molecules on Cu, Ag, Au and Pt, r²SCAN+rVV10 failed our check. It missed them by 0.22 eV on average (31% of their mean), always binding too strongly, and changes between like cases by 0.22 eV (42%). The other methods' errors in the energies were 11% in rev-vdW-DF2, 34% in vdW-DF2 and 55% in RPBE (4 cases). None of those adsorbates had Ru. Against the RPA on its own structures, on Cu, Ru, Mo and TiN, r²SCAN+rVV10 bound molecules more strongly by 0.42 eV on average (44%, in 38 cases), and atoms and radicals by 0.45 eV (12%, in 17). rev-vdW-DF2 did so by 21% and 13%. In 70 random cases, two searches that were at least as thorough as this one differed by over 0.05 eV in five (by up to 1.2 eV, or about 50%), and in a sixth only one of them found a minimum with the molecule whole. So a lower structure is missed in a few per cent or more. In 25 cases, 1.3 to 2 times the area moved the energy by 0.02 eV on average (1%), and 0.19 at most. On ten metallic faces two more held layers moved CO's and O's energies by 0.06 eV on average (2%), and by 0.13 at most.", "notes": ["A ligand has slipped or loosened, so that 6 of the molecule's 10 Ru–C bonds are still near a normal length."], "doubts": ["Some of these results are doubtful; see the notes after them."], "adsorption_energy_eV": {"r²SCAN+rVV10": -2.32, "rev-vdW-DF2": -2.0, "vdW-DF2": -0.75}, "agreement": "The 3 functionals agree on the sign. They span 1.57 eV, or 68% of r²SCAN+rVV10's value.", "lower_product_from_another_start": {"about": "So in r²SCAN+rVV10 the whole adsorbate is at best metastable. The barrier to this wasn't calculated and may be high, and other products may lie lower.", "binding": "It is split into C5H5Ru (bonded to the surface's Rh) and C5H5 (bonded to the surface's Rh). Within the adsorbate 5 Ru–C bonds opened.", "energy_from_the_same_zero_eV": {"r²SCAN+rVV10": -3.13, "rev-vdW-DF2": -2.78, "vdW-DF2": -1.74}}, "in_r²SCAN+rVV10": {"geometry": {"about": "A bond here is a distance within 0.4 Å of the sum of two covalent radii, or 0.3 Å with H.", "binding": "Its Ru is bonded to 4 Rh of the surface; 4 of its C are each bonded to 1 Rh of the surface. Within the adsorbate 4 Ru–C bonds opened.", "bonds_to_the_surface": {"adsorbate Ru (which had bonds to 10 C) to surface Rh": {"ang": [2.44, 2.51, 2.85, 3.09], "bond_index_ICOBI": [0.54, 0.48, 0.29, 0.14]}, "adsorbate C (which had bonds to 2 C, 1 H and 1 Ru) to surface Rh": {"ang": [2.06, 2.13, 2.15, 2.23], "bond_index_ICOBI": [0.54, 0.54, 0.47, 0.33]}}, "height_of_its_lowest_Ru_over_the_outermost_Rh_ang": 2.0, "its_most_changed_bonds_free_and_adsorbed_ang": {"Ru–C": [[2.177, 4.298], [2.177, 4.284], [2.178, 3.138], [2.177, 3.059]], "C–C": [[1.429, 1.501], [1.429, 1.49], [1.429, 1.483], [1.429, 1.47]], "C–H": [[1.079, 1.096], [1.079, 1.094], [1.079, 1.091], [1.079, 1.091]]}, "largest_move_in_the_slab_but_for_H_ang": {"Rh": 0.27}, "shortest_distance_to_its_periodic_images_ang": 2.64}, "parts_of_the_energy_eV": {"straining_the_slab": 0.51, "straining_the_adsorbate": 6.29, "between_its_periodic_images_without_the_slab": -0.03, "joining_the_two_in_those_shapes": -9.09}, "rVV10's_term_within_the_whole_eV": -1.14, "bader_charges_e": {"net_on_the_adsorbate's_atoms": -0.01, "at_its_closest_bonds_before_and_after": {"adsorbate C (which had bonds to 2 C, 1 H and 1 Ru)": [-0.11, -0.09], "adsorbate Ru (which had bonds to 10 C)": [0.67, 0.54], "surface Rh": [-0.06, -0.07]}}, "dipole_of_the_free_adsorbate_debye": 0.0, "work_function_clean_and_covered_eV": [5.23, 3.76], "d_band_centre_of_the_clean_site_from_the_fermi_level_eV": {"Rh": -1.91}, "other_relaxed_structures": [{"binding": "Its Ru is bonded to 3 Rh of the surface; 3 of its C are each bonded to 1 Rh of the surface; 1 of its C is bonded to 2 Rh of the surface; 1 of its H is bonded to 1 Rh of the surface. Within the adsorbate 3 Ru–C bonds opened.", "closest_bonds": ["adsorbate Ru (which had bonds to 10 C) to surface Rh, 2.46 Å", "adsorbate Ru (which had bonds to 10 C) to surface Rh, 2.66 Å"], "energy_from_the_same_zero_eV": -2.05}, {"binding": "5 of its C are each bonded to 1 Rh of the surface.", "closest_bonds": ["adsorbate C (which had bonds to 2 C, 1 H and 1 Ru) to surface Rh, 2.30 Å", "adsorbate C (which had bonds to 2 C, 1 H and 1 Ru) to surface Rh, 2.31 Å"], "energy_from_the_same_zero_eV": -1.24}], "structure": {"about": "In Å, from the slab's nearest atom, with z along the outward normal.", "cell_ang": [[10.714, 0.0, 0.0], [-5.357, 9.279, 0.0], [0.0, 0.0, 27.0]], "adsorbate": ["Ru 3.35 3.35 2.01", "C 0.42 0.21 2.01", "C 0.83 1.62 2.17", "C 2.23 1.63 2.68", "C 2.77 0.28 2.30", "C 1.65 -0.58 2.05", "H -0.49 -0.16 2.51", "H 0.12 2.31 2.63", "H 2.24 1.76 3.77", "H 3.71 -0.08 2.71", "H 1.66 -1.65 2.28", "C 5.02 4.75 2.65", "C 5.24 3.47 3.25", "C 4.16 3.20 4.12", "C 3.23 4.29 4.05", "C 3.75 5.23 3.13", "H 5.75 5.32 2.07", "H 6.10 2.84 3.07", "H 4.05 2.30 4.70", "H 2.30 4.37 4.59", "H 3.30 6.18 2.85"], "nearest_atoms_of_the_slab": ["Rh 0.00 0.00 0.00", "Rh 1.35 2.35 0.24", "Rh 2.72 -0.04 0.18", "Rh 5.36 4.61 0.02", "Rh 1.36 -2.36 -0.04", "Rh 4.13 2.22 -0.01", "Rh 2.66 4.67 -0.01", "Rh -1.34 2.32 -0.03", "Rh 4.02 6.95 -0.04", "Rh 8.05 4.61 -0.03", "Rh 5.40 -0.05 -0.03", "Rh 6.74 2.29 -0.03", "Rh -2.67 -0.03 -0.04", "Rh 4.05 -2.36 -0.03", "Rh -0.01 4.64 -0.03", "Rh 1.36 6.94 -0.04"]}}, "as_the_other_functionals_relaxed_it": {"rev-vdW-DF2": {"lattice_longer_by_percent": 0.6, "bond_from_its_Ru_to_Rh_ang": 2.46}, "vdW-DF2": {"lattice_longer_by_percent": 4.3, "binding": "Its Ru is bonded to 3 Rh of the surface; 4 of its C are each bonded to 1 Rh of the surface. Within the adsorbate 4 Ru–C bonds opened.", "bond_from_its_Ru_to_Rh_ang": 2.53}}, "orbital_levels_from_the_vacuum_eV": {"about": "An empty level within 1.2 eV of the vacuum is left out.", "r²SCAN+rVV10": {"free_adsorbate": {"highest_filled": -4.82}}}, "notes_on_the_results": {"doubts": ["It counts as whole, but has 4 Ru–C bonds stretched by over 18%, and so has gone part of the way to a reaction."]}, "runs_below": "They are those on the slab with its adsorbate, and any that ran out of memory. The references' had like inputs, and are left out with their warnings. The first steps were stopped after six on purpose, which the DFT code can call a failure.", "run_times": ["relaxations with a learned potential, and not DFT (85 atoms): 29 s on one shared H100.", "search for poses with the learned potential PET-MAD-S 1.6.0 and D3, 2 runs (85 atoms): 960 to 1,162 s each on 16 vCPUs (AMD EPYC).", "r²SCAN+rVV10 first steps from several poses in the DFT code, 5 runs (85 atoms): 503 to 1,144 s each on 8 vCPUs (AMD EPYC, Intel Xeon).", "r²SCAN+rVV10 relaxation, 5 runs (85 atoms): 479 to 1,498 s each on 8 vCPUs (AMD EPYC, Intel Xeon).", "run in the DFT code that needed more memory: 1,013 s on 8 vCPUs (Intel Xeon).", "r²SCAN+rVV10 single point (85 atoms): 760 s on 16 vCPUs (Intel Xeon).", "r²SCAN+rVV10 single point, 3 runs (85 atoms): 347 to 630 s each on 8 vCPUs (AMD EPYC, Intel Xeon).", "rev-vdW-DF2 relaxation, 2 runs (85 atoms): 496 to 682 s each on 8 vCPUs (AMD EPYC, Intel Xeon).", "rev-vdW-DF2 single point, 2 runs (85 atoms): 112 to 227 s each on 8 vCPUs (Intel Xeon).", "vdW-DF2 relaxation, 2 runs (85 atoms): 567 to 976 s each on 8 vCPUs (AMD EPYC).", "vdW-DF2 single point, 2 runs (85 atoms): 139 to 179 s each on 8 vCPUs (AMD EPYC)."]}